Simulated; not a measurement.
{"formula": "SrMn2(PO4)2", "space_group": "R-3", "property": "phonon spectrum", "method": {"name": "harmonic phonons by finite displacements in r²SCAN+U", "program": "The DFT code for the forces and phonopy 4.13 for the interpolation, with our own scripts for the force constants and sums", "known_error": "In our tests of r²SCAN on magnetic insulators, mostly with a U, the highest optical frequency at Γ, without any longitudinal shift, was typically 1% from the measured one and at worst 35% (17 crystals), and the entropy, which lacks the spins' part, up to 22% too low (4)."}, "notes": ["The force constants are from frozen waves at 4 distinct wavevectors, on a superlattice that is at least 9 Å across.", "The LO–TO splitting is from Born charges and ε∞ found by perturbation theory with PBEsol+U, on the crystal as relaxed in PBEsol+U, with a U of 3.9 eV on Mn, so the longitudinal modes and the highest frequency are less sure than the rest.", "The optical frequencies at Γ are without the shift of the longitudinal modes.", "On a superlattice under 10 Å across the displacements may be off by 5% or more, since it has few of the long waves on which they rest.", "The sums over the modes are given whether or not the crystal survives to each temperature, and leave out anharmonicity, thermal expansion and the spins' part.", "An instability between the calculated wavevectors could be missed, as could a weak one to a uniform strain.", "The Debye temperature is that of a Debye spectrum with the same mean frequency, and can lie far from the usual one, which rests on the sound waves.", "The dispersion's lines are in the reciprocal axes of the conventional cell, and run from Γ up to the wave that doubles the primitive cell. A point with * is interpolated, which is least sure for the lowest branches, and can make a real mode imaginary. At ζ = 0 the longitudinal modes have their shift for that direction. On a superlattice under 10 Å across, a low mode with * can be off by half or more, as one was in our test of HfVGe.", "Wavevectors q are in the reciprocal axes of the conventional cell.", "The remaining notes are on the crystal's structure and ground state.", "In our tests on oxides of divalent Mn or Ni, the gap in r²SCAN with a U was mostly too narrow, by up to 1.8 eV.", "r²SCAN+U can choose the wrong magnetic order, or give one to a crystal that really has none."], "caution": "The crystal's structure or ground state is in some doubt; see the notes after the results.", "structure": {"cell": {"a": 4.964, "c": 21.474}, "sites": [["Sr", "3a", 0, 0, 0], ["Mn", "6c", 0, 0, 0.1782], ["P", "6c", 0, 0, 0.4164], ["O", "6c", 0, 0, 0.3463], ["O", "18f", 0.0233, 0.3884, 0.2255]], "relaxed_in": "r²SCAN+U (U = 1.7 eV on Mn)", "starting_structure": "a calculated one from the Open Quantum Materials Database"}, "values": {"has_imaginary_modes": false, "highest_frequency_cm-1": 1200, "optical_frequencies_at_gamma_cm-1": [76, 76, 120, 122, 154, 154, 164, 164, 197, 197, 227, 227, 248, 248, 254, 264, 327, 372, 422, 422, 444, 444, 508, 562, 576, 576, 585, 585, 917, 935, 935, 937, 937, 940, 1123, 1180], "highest_longitudinal_frequency_at_gamma_cm-1": 1192, "frequencies_at_zone_boundary_cm-1": {"q = (0, 0, 3/2)": [63, 63, 70, 70, 79, 102, 102, 112, 142, 175, 175, 214, 214, 240, 240, 241, 241, 252, 317, 328, 374, 408, 408, 453, 453, 542, 564, 580, 580, 581, 581, 935, 936, 936, 937, 937, 940, 1179, 1200], "q = (0, 1/2, 1)": [63, 81, 95, 103, 117, 121, 129, 146, 167, 177, 181, 209, 213, 218, 230, 236, 249, 256, 274, 302, 326, 425, 433, 449, 460, 509, 555, 581, 582, 591, 595, 921, 922, 951, 953, 969, 1037, 1138, 1139], "q = (1/2, 0, 1/2)": [65, 73, 99, 99, 113, 117, 129, 132, 175, 181, 199, 202, 206, 221, 221, 246, 249, 260, 266, 301, 328, 416, 445, 450, 459, 508, 554, 582, 584, 590, 593, 918, 925, 953, 953, 963, 1043, 1128, 1145]}, "dispersion_cm-1": {"(ζ, 0, 0)": {"ζ = 0": [0, 0, 0, 76, 96, 120, 122, 154, 163, 164, 164, 197, 197, 227, 248, 248, 254, 264, 311, 327, 372, 422, 422, 444, 447, 508, 562, 576, 585, 585, 595, 917, 935, 937, 937, 940, 1041, 1123, 1180], "ζ = 3/4*": [51, 63, 89, 95, 107, 116, 125, 127, 152, 180, 191, 204, 212, 231, 233, 240, 250, 261, 275, 313, 350, 414, 428, 452, 459, 508, 557, 579, 583, 585, 601, 920, 926, 941, 947, 957, 1008, 1152, 1166], "ζ = 3/2": [63, 81, 95, 103, 117, 121, 129, 146, 167, 177, 181, 209, 213, 218, 230, 236, 249, 256, 274, 302, 326, 425, 433, 449, 460, 509, 555, 581, 582, 591, 595, 921, 922, 951, 953, 969, 1037, 1138, 1139]}, "(ζ, ζ, 0)": {"ζ = 0": [0, 0, 0, 76, 96, 120, 122, 154, 163, 164, 164, 197, 197, 227, 248, 248, 254, 264, 311, 327, 372, 422, 422, 444, 447, 508, 562, 576, 585, 585, 595, 917, 935, 937, 937, 940, 1041, 1123, 1180], "ζ = 1/3*": [75, 78, 93, 96, 98, 120, 137, 152, 170, 187, 192, 198, 206, 229, 234, 235, 240, 252, 264, 311, 317, 427, 434, 453, 458, 509, 554, 575, 583, 591, 597, 922, 923, 952, 953, 1007, 1010, 1130, 1138], "ζ = 1/2": [63, 81, 95, 103, 117, 121, 129, 146, 167, 177, 181, 209, 213, 218, 230, 236, 249, 256, 274, 302, 326, 425, 433, 449, 460, 509, 555, 581, 582, 591, 595, 921, 922, 951, 953, 969, 1037, 1138, 1139]}, "(0, 0, ζ)": {"ζ = 0": [0, 0, 0, 76, 76, 120, 154, 154, 164, 164, 164, 197, 197, 227, 227, 248, 248, 254, 310, 327, 375, 422, 422, 444, 444, 541, 562, 576, 576, 585, 585, 934, 935, 935, 937, 937, 940, 1180, 1192], "ζ = 3/4*": [37, 37, 49, 74, 74, 119, 125, 125, 153, 174, 174, 208, 208, 230, 230, 247, 247, 253, 314, 327, 375, 414, 414, 450, 450, 541, 563, 577, 577, 583, 583, 934, 935, 935, 937, 937, 940, 1179, 1196], "ζ = 3/2": [63, 63, 70, 70, 79, 102, 102, 112, 142, 175, 175, 214, 214, 240, 240, 241, 241, 252, 317, 328, 374, 408, 408, 453, 453, 542, 564, 580, 580, 581, 581, 935, 936, 936, 937, 937, 940, 1179, 1200]}}, "density_of_states": {"bin_width_cm-1": 100, "percent_of_modes": [10, 19, 19, 5, 10, 15, 1, 0, 0, 13, 2, 5]}, "mean_frequency_cm-1": 438, "mean_frequency_by_element_cm-1": {"Sr": 93, "Mn": 190, "P": 637, "O": 493}, "debye_temperature_of_the_mean_frequency_K": 840, "widest_gap_cm-1": 311, "branch_groups": [{"branches": 21, "range_cm-1": [0, 375], "kinetic_energy_percent": {"O": 48, "Mn": 28, "Sr": 14}}, {"branches": 4, "range_cm-1": [408, 461], "kinetic_energy_percent": {"O": 96}}, {"branches": 1, "range_cm-1": [506, 542], "kinetic_energy_percent": {"O": 76, "P": 23}}, {"branches": 1, "range_cm-1": [554, 564], "kinetic_energy_percent": {"O": 83, "P": 17}}, {"branches": 4, "range_cm-1": [575, 606], "kinetic_energy_percent": {"O": 75, "P": 23}}, {"branches": 6, "range_cm-1": [917, 1046], "kinetic_energy_percent": {"O": 71, "P": 29}}, {"branches": 2, "range_cm-1": [1123, 1200], "kinetic_energy_percent": {"O": 58, "P": 42}}], "zero_point_energy_meV_per_atom": 81.4, "vibrational_free_energy_meV_per_atom": {"50 K": 81, "100 K": 79, "200 K": 70, "298 K": 53, "600 K": -30, "1000 K": -194}, "vibrational_entropy_J_per_K_mol_atoms": {"50 K": 1.6, "100 K": 5.4, "200 K": 13.0, "298 K": 19.3, "600 K": 33.2, "1000 K": 44.9}, "isochoric_heat_capacity_J_per_K_mol_atoms": {"50 K": 3.3, "100 K": 8.1, "200 K": 13.9, "298 K": 17.3, "600 K": 22.0, "1000 K": 23.8}, "isochoric_specific_heat_at_298_K_J_per_g_K": 0.582, "mean_on_site_force_constant_N_per_m": {"Sr": 57, "Mn": 144, "P": 993, "O": 318}, "rms_displacement_along_one_axis_at_298_K_Å": {"Sr": 0.116, "Mn": 0.089, "P": 0.073, "O": 0.096}, "rms_displacement_along_one_axis_at_0_K_Å": {"Sr": 0.048, "Mn": 0.045, "P": 0.04, "O": 0.059}, "rms_displacement_by_axis_at_298_K_Å": {"Sr": {"c": 0.097, "perpendicular to c": 0.124}, "Mn": {"c": 0.105, "perpendicular to c": 0.079}, "P": {"c": 0.081, "perpendicular to c": 0.068}, "O": {"c": 0.102, "perpendicular to c": 0.093}}}, "ground_state": {"method": "r²SCAN+U", "program": "dft", "energy_above_hull_meV_per_atom": 36, "magnetic_order": "antiferromagnetic"}, "notes_on_the_results": {"notes": ["The zone's boundary is listed only where a wave doubles the cell. The softest mode there has 93% of its kinetic energy on Sr, and moves the atoms mostly perpendicular to c. Sr moves furthest.", "The forces are those of its calculated antiferromagnetic order at 0 K.", "The remaining notes are on the crystal's structure and ground state.", "The crystal lies 36 meV per atom above another structure of this formula, one from the Materials Project in space group P-1."]}, "run_times": {"this_property": ["r²SCAN+U single point (13 atoms, 128 k-points, spin-polarised): 46 s on 4 vCPUs (Intel Xeon).", "r²SCAN+U single point, 63 runs (spin-polarised): from 9 s (13 atoms, 128 k-points) to 70 s (26 atoms, 64 k-points) on 16 vCPUs, summing to 30 min.", "PBEsol+U single point, 2 runs (13 atoms, spin-polarised): 22 s (81 k-points) and 31 s (256 k-points) on 4 vCPUs (Intel Xeon).", "PBEsol+U relaxation (13 atoms, 81 k-points, spin-polarised, 7 steps): 6 s on 16 vCPUs (AMD EPYC).", "PBEsol+U single point with band energies, 2 runs (13 atoms, 256 k-points, spin-polarised): 14 s (bands at 51 k-points) and 16 s (bands at 68 k-points) on 16 vCPUs (Intel Xeon).", "PBEsol+U DFPT permittivity and Born charges with their ground state (13 atoms, 81 k-points, further k-points of its own for the field's response, spin-polarised): 18 s on 16 vCPUs (AMD EPYC).", "phonopy, phonon spectrum and thermal properties from given force constants (13 atoms): 19 s on 4 vCPUs (Intel Xeon).", "phonopy, phonon density of states from given force constants (13 atoms): 11 s on 4 vCPUs (Intel Xeon).", "phonopy, phonon dispersion from given force constants (13 atoms): 1 s on 4 vCPUs (Intel Xeon).", "Together these used 8.4 vCPU-hours."]}}